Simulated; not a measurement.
{"formula": "K4IrO6", "space_group": "R-3c", "property": "relaxed structure and formation energy", "method": {"name": "r²SCAN", "program": "dft", "known_error": "On oxides and halides in our tests, it missed measured formation enthalpies by 0.07 eV per atom and volumes by 1% on average. Its competing phases and elements may have used any of our builds. Put on one zero, their energies agreed within 0.13 meV per atom in nine of ten, but about one magnetic run in fifty ended in another state."}, "notes": ["A learned potential took the relaxation's first steps, and DFT finished it. No distortion of lower symmetry was looked for, except any that an order of spins or orbitals brings, so the crystal may be unstable against one.", "The values with spin–orbit coupling rest on a further run, with no atom moved and the spins started along c. All the others leave it out.", "The hull is built from a list of measured and predicted phases of these elements, in the same method. Most of those were relaxed by a learned potential and then loosely by DFT, which in a few left the potential's cell as it was.", "In our tests the cohesive energies of 22 transition metals missed by 0.4 eV per atom on average, and a compound carries its elements' errors in proportion.", "A label such as K1 counts that element's sites, in the structure's order.", "The formation energy is relative to bcc K, fcc Ir and O₂ molecules.", "Our list of phases has no other structure of this formula, so none was compared.", "The magnetic orders were compared without spin–orbit coupling, which is strong on Ir, and can change which is lowest.", "r²SCAN can choose the wrong magnetic order, or give one to a crystal that really has none."], "caution": "Some of these results are doubtful; see the notes after them.", "values": {"formation_energy_eV_per_atom": -1.278, "energy_above_hull_meV_per_atom": 20, "cohesive_energy_eV_per_atom": 3.78, "band_gap_eV": 0.09, "gap_is_direct": false, "least_direct_gap_eV": 0.11, "density_g_per_cm3": 3.96, "volume_Å3_per_atom": 16.94, "magnetic_order": "ferromagnetic", "kind_of_order_is_decided_in_this_method": false, "net_moment_μB_per_formula_unit": 1.0, "formation_energy_with_spin_orbit_eV_per_atom": -1.287, "band_gap_with_spin_orbit_eV": 0.0, "dimensions_of_bonding": 3, "is_polar": false, "nearest_neighbours_Å": {"Ir–O": 1.88, "K–O": 2.61}, "neighbours": {"K1": "6 O at 2.61 Å", "K2": "8 O (4 at 2.75, 2 at 2.86 and 2 at 2.95 Å)", "Ir": "6 O at 1.88 Å [IrO₆ octahedron]", "O": "1 Ir at 1.88 Å and 5 K at 2.61 to 2.95 Å"}, "shortest_distances_of_other_pairs_Å": {"K–Ir": 3.2, "K–K": 3.58}, "lowest_mixture_of_other_formulas": [{"formula": "K3IrO5", "space_group": "C2/m", "share_of_atoms": 0.545, "formation_energy_eV_per_atom": -1.322, "structure_is_from": "our own calculations"}, {"formula": "K5IrO6", "space_group": "C2/m", "share_of_atoms": 0.364, "formation_energy_eV_per_atom": -1.35, "structure_is_from": "Alexandria"}, {"formula": "KO2", "space_group": "P2_1/c", "share_of_atoms": 0.091, "formation_energy_eV_per_atom": -0.941, "structure_is_from": "the Materials Project"}], "energy_above_that_mixture_meV_per_atom": 20}, "structure": {"cell": {"a": 10.045, "c": 12.792}, "sites": [["K", "6a", 0, 0, 0.25], ["K", "18e", 0.3564, 0, 0.25], ["Ir", "6b", 0, 0, 0], ["O", "36f", 0.0175, 0.1607, 0.4147]], "relaxed_in": "r²SCAN", "before_relaxation": {"source": "a calculated one from the Alexandria database", "space_group": "R-3c", "cell": {"a": 10.25, "c": 12.942}, "sites": [["K", "6a", 0, 0, 0.25], ["K", "18e", 0.3596, 0, 0.25], ["Ir", "6b", 0, 0, 0], ["O", "36f", 0.0201, 0.1609, 0.4146]]}}, "notes_on_the_results": {"notes": ["Another state ties with parallel spins, which are shown by convention.", "The relaxed crystal is itself among the listed phases, one from Alexandria.", "The magnetic order is undecided, since the lowest states are too close to rank with confidence.", "A distortion to a lower symmetry strains the crystal by up to 0.4% and shifts atoms by up to 0.07 Å, which is averaged out in the structure that is given. Before that averaging, Ir has 6 O (2 at 1.86 and 4 at 1.89 Å).", "The band gap is indirect, from a point near k = (0.19, 0.19, 0) to the zone-boundary point k = (0, 0.5, 1). Both edges of the gap belong to the majority spin. The least direct gap within one spin lies at a point near k = (0.2, 0.2, 0). Here k is in the reciprocal axes of the conventional cell.", "With spin–orbit coupling any gap is at most 0.04 eV.", "Without a U, the gap in r²SCAN of a compound with moments on an open d shell can be several times too narrow."]}, "run_times": {"relaxation_and_ground_state": ["The learned potential PET-MAD, first guess at the structure, which DFT may not use (22 atoms): 17 s on 4 vCPUs (AMD EPYC).", "r²SCAN single point, 5 runs (22 atoms): from 13 s (54 k-points, light settings) to 38 s (32 k-points, spin-polarised) on 4 vCPUs (Intel Xeon), summing to 2.0 min.", "r²SCAN single point, 18 runs (spin-polarised): from 9 s (22 atoms, 48 k-points, light settings) to 3.1 min (88 atoms, 16 k-points, light settings) on 16 vCPUs, summing to 11 min.", "r²SCAN relaxation, 4 runs (spin-polarised): from 27 s (22 atoms, 108 k-points, 6 steps) to 59 s (22 atoms, 250 k-points, 2 steps) on 16 vCPUs, summing to 2.7 min.", "r²SCAN single point with band energies, 3 runs (22 atoms, spin-polarised): from 12 s (80 k-points, bands at 18 k-points) to 70 s (250 k-points, bands at 188 k-points) on 16 vCPUs, summing to 2.1 min.", "r²SCAN+SOC single point with band energies (22 atoms, 80 k-points, bands at 18 k-points): 2.9 min on 16 vCPUs (Intel Xeon).", "Together these used 5.2 vCPU-hours."]}}